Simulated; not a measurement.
{"formula": "MgZn7Se8", "space_group": "F-43m", "property": "band gap's change with temperature", "method": {"name": "the non-adiabatic theory of Allen, Heine and Cardona, with r²SCAN's electrons and harmonic phonons from displaced atoms in a supercell, and a learned potential's thermal expansion", "program": "VASP 6.6.1, with our DFT code for the Born charges, the electronic permittivity and the expansion's effect on the gap; UPET 0.3.1 for the learned potentials; phonopy 4.13.0 to test the phonons; and our own scripts for the force constants, the longest polar waves, Fröhlich's estimate and the expansion", "known_error": "In our tests on tetrahedral group IV, III–V and II–VI semiconductors, 12 slopes near 300 K were typically 12% off measurement, mostly too gentle, and 15 zero-point shifts 40% off (most against the values in Miglio et al., arXiv:2011.12765), mostly too large in size, but other crystals may err far more: in LiH the method missed nearly all of the gap's measured fall from 0 to 300 K."}, "notes": ["Each shift, and each change of the cell, is from the static crystal, whose atoms are at rest. A band edge's shift is positive upward in energy. The edges' wave vectors are the ground state's, and a real or warm crystal may order its valleys otherwise. Excitons, spin–orbit coupling and the phonons' anharmonicity are left out.", "The thermal expansion is by the quasi-harmonic approximation to first order, in the learned potential PET-OMAD, on a structure that the potential relaxed and DFT didn't. Its strains are put on the cell that is given, and DFT gives their effect on the gap.", "Such potentials' expansions are typically 10 to 20% off measurement, and sometimes far more.", "The phonons were calculated in one supercell, of 64 atoms and with one wave vector for its electrons, and interpolated to a mesh of 10×10×10, with a correction for longer polar waves.", "The interpolation has the atoms' dipoles but not their quadrupoles, which overstates the piezoelectric coupling to sound, and can steepen the gap's fall by a few hundredths of a meV/K.", "Fröhlich's binding, αħω, is what the field of the polar phonons alone would give a carrier at its band edge, and is only for comparison. Its mass is the square of the mean of √m over directions and over the edge's bands, a polar phonon's energy from the edge.", "The gap at 300 K is the ground state's gap plus the shift, so it has that gap's error.", "The remaining notes are on the crystal's structure and ground state.", "The gap in r²SCAN is typically 20 to 30% too narrow, by our tests."], "structure": {"cell": {"a": 11.402}, "sites": [["Mg", "4a", 0, 0, 0], ["Zn", "4b", 0.5, 0.5, 0.5], ["Zn", "24g", 0, 0.25, 0.25], ["Se", "16e", 0.128, 0.128, 0.128], ["Se", "16e", 0.6251, 0.6251, 0.6251]], "relaxed_in": "r²SCAN", "starting_structure": "an ordered model of a disordered alloy, made by putting other elements into a structure from the Materials Project or the Crystallography Open Database and relaxing it with the learned potential PET-OMat"}, "values": {"slope_at_300_K_meV_per_K": -0.42, "zero_point_shift_meV": -88, "shift_at_300_K_meV": -177, "change_from_0_to_300_K_meV": -89, "band_gap_at_300_K_in_r²SCAN_eV": 1.78, "by_vibrations_at_a_fixed_lattice": {"slope_at_300_K_meV_per_K": -0.34, "zero_point_shift_meV": -70, "shift_at_300_K_meV": -146}, "by_thermal_expansion": {"slope_at_300_K_meV_per_K": -0.08, "zero_point_shift_meV": -18, "shift_at_300_K_meV": -31}, "valence_edge_at_a_fixed_lattice": {"slope_at_300_K_meV_per_K": 0.18, "zero_point_shift_meV": 42, "shift_at_300_K_meV": 80}, "conduction_edge_at_a_fixed_lattice": {"slope_at_300_K_meV_per_K": -0.16, "zero_point_shift_meV": -29, "shift_at_300_K_meV": -66}, "frohlich_coupling": {"hole": 0.95, "electron": 0.41}, "frohlich_binding_meV": {"hole": 30, "electron": 13}, "frohlich_mass_m_e": {"hole": 0.7, "electron": 0.13}, "mean_electronic_permittivity": 6.1, "mean_static_permittivity": 9.1, "mean_polar_phonon_meV": 32, "mean_phonon_meV": 20, "rms_displacement_along_one_axis_pm": {"Mg": {"0 K": 5.9, "300 K": 11.3}, "Zn": {"0 K": 4.9, "300 K": 11.2}, "Se": {"0 K": 4.2, "300 K": 9.6}}, "volume_change_in_a_learned_potential_percent": {"0 K": 0.43, "300 K": 0.75}}, "ground_state": {"method": "r²SCAN", "program": "our DFT code", "energy_above_hull_meV_per_atom": 9, "band_gap_eV": 1.95, "magnetic_order": "none"}, "notes_on_the_results": {"notes": ["A second learned potential, PET-MAD, gives its own expansion, likewise of a structure that it relaxed, which moves the gap by −19 meV at 0 K and −39 meV at 300 K, with a slope of −0.107 meV/K.", "Halving that mesh moves the shifts at 0 and 300 K by 19 and 14 meV, and the slope by 0.02 meV/K.", "In VASP's runs for the vibrations, the gap between the wave vectors of the ground state's edges is 1.95 eV before any shift."]}, "run_times": {"this_property": ["Our DFT code, r²SCAN single point, 8 runs (16 atoms): from 12 s (4×4×4 k-mesh) to 20 s (5×5×5 k-mesh) on 4 vCPUs (AMD EPYC), summing to 2.2 min.", "Our DFT code, r²SCAN DFPT permittivity and Born charges with their ground state (16 atoms, 4×4×4 k-mesh, 4×4×4 k-mesh for the density and further k-points of its own for the field's response): 29 s on 16 vCPUs (AMD EPYC).", "The learned potential PET-OMAD, relaxation, and quasi-harmonic phonons in supercells (16-atom unit cell): 79 s on 4 vCPUs (AMD EPYC).", "Our DFT code, r²SCAN single point with band energies, 7 runs (16 atoms, 3×3×3 k-mesh, bands at 8 k-points): 13 to 15 s each on 4 vCPUs (AMD EPYC), summing to 97 s.", "The learned potential PET-MAD, relaxation, and quasi-harmonic phonons in supercells (16-atom unit cell): 2.1 min on 4 vCPUs (AMD EPYC)."]}}